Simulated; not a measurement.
{"formula": "BaRh2Sn2", "space_group": "P4/nmm", "property": "orbital make-up of the electronic states", "method": {"name": "r²SCAN, with Löwdin's projections of the states", "program": "our DFT code", "known_error": "In our tests on 61 crystals, our DFT code and VASP agreed within 0.05 eV on a centre and 1 point on a share nine times in ten, but another choice of orbitals often changes a share by 10 to 60% of itself, and typically moves a centre by 0.1 eV, or by 0.3 for an early metal's d and 0.7 for a metal's p."}, "notes": ["Our DFT code projects the states on free atoms' orbitals, made orthogonal by Löwdin's method, and our own script averages over energy, so counts and shares are approximate.", "A shell's centre is the mean energy of the middle 80% of its filled states, over all its element's atoms, and its marks are the means around their 10% and 90% points. Its count includes its share of the bonds, so a formally empty shell has one too.", "Energies are from the Fermi level, and states are counted down to −12 eV, or −17 for Ba 5p, Sn 5s and Sn 5p. A shell may have gaps between its marks, so its centre is a mean and needn't be a level. Weight in a distant band can pull a mark far out, and the centre too.", "Densities of states are of both spins, and are converged to about 5%, except beside narrow peaks and in dips. Those at the Fermi level are averaged over about 0.1 eV, so beside a steep edge they take in its tail.", "The rest of the states lies in shells that aren't named, such as most elements' outer s, or in no orbital, as between the atoms. Most metals' empty p shells aren't projected on, so their neighbours' counts and shares take in part of that weight.", "The empty d shell of Ba is projected on for the shares, and not for the counts.", "The d shell of Ba is wide enough to take in part of the neighbours' states, so its weight at the Fermi level can be too high.", "These states are calculated without spin–orbit coupling, which would split Ba 5p and Sn 5p."], "values": {"filled_shells": {"Ba 5p": {"electrons_per_atom": 6.0, "centre_eV": -13.35, "lower_mark_eV": -13.5, "upper_mark_eV": -12.4}, "Rh 4d": {"electrons_per_atom": 8.6, "centre_eV": -2.27, "lower_mark_eV": -3.7, "upper_mark_eV": -1.2}, "Sn 5s": {"electrons_per_atom": 1.5, "centre_eV": -7.64, "lower_mark_eV": -9.0, "upper_mark_eV": -3.4}, "Sn 5p": {"electrons_per_atom": 2.8, "centre_eV": -2.91, "lower_mark_eV": -5.8, "upper_mark_eV": -0.6}}, "states_at_the_fermi_level_per_eV_per_atom": 0.67, "mean_states_per_eV_per_atom_in_ranges_from_the_fermi_level": {"−1.5 to 0 eV": 0.6, "−0.3 to 0 eV": 0.52, "0 to 0.3 eV": 0.78, "0 to 1.5 eV": 0.56}, "shares_at_the_fermi_level_percent": {"Rh 4d": 39, "Sn 5p": 35, "Ba 5d": 17, "Sn 5s": 3, "the rest": 7}, "states_at_the_fermi_level_per_eV_per_atom_of_its_element": {"Ba 5d": 0.55, "Rh 4d": 0.65, "Sn 5s": 0.05, "Sn 5p": 0.58}}, "structure": {"origin_choice": 2, "cell": {"a": 4.625, "c": 10.904}, "sites": [["Ba", "2c", 0.25, 0.25, 0.2459], ["Rh", "2a", 0.75, 0.25, 0], ["Rh", "2c", 0.25, 0.25, 0.6271], ["Sn", "2b", 0.75, 0.25, 0.5], ["Sn", "2c", 0.25, 0.25, 0.8789]], "relaxed_in": "r²SCAN", "starting_structure": "a calculated one from the Open Quantum Materials Database"}, "ground_state": {"method": "r²SCAN", "program": "our DFT code", "energy_above_hull_meV_per_atom": 22, "magnetic_order": "none"}, "notes_on_the_results": {"notes": ["Within 1.5 eV of the Fermi level the density of states, per eV and atom and averaged over about 0.1 eV, is highest (0.94) at the lower end of that range. Within 1.5 eV of the Fermi level it is lowest (0.39) at +1.35 eV.", "The remaining notes are on the crystal's structure and ground state.", "The crystal lies 22 meV per atom above another structure of this formula, one built by analogy with a form of BaRh₂Ge₂, in space group I4/mmm."]}, "run_times": {"this_property": ["Our DFT code, r²SCAN single point with density of states, 2 runs (10 atoms, 256 k-points, 1,176-point k-mesh for the density of states): 35 to 66 s each on 16 vCPUs (Intel Xeon).", "Of these, the runs added for the analysis of the shells (methods run: r²SCAN) used 18 vCPU-minutes.", "Of these, the runs added for the analysis of the Fermi level (methods run: r²SCAN) used 9.3 vCPU-minutes.", "A calculation may also rest on runs that weren't added for it."]}}